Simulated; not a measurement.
{"formula": "Ag3BO3", "space_group": "R-3c", "property": "orbital make-up of the electronic states", "method": {"name": "r²SCAN, with Löwdin's projections of the states", "program": "our DFT code", "known_error": "In our tests on 61 crystals, our DFT code and VASP agreed within 0.05 eV on a centre and 1 point on a share nine times in ten, but another choice of orbitals often changes a share by 10 to 60% of itself, and typically moves a centre by 0.1 eV, or by 0.3 for an early metal's d and 0.7 for a metal's p."}, "notes": ["Our DFT code projects the states on free atoms' orbitals, made orthogonal by Löwdin's method, and our own script averages over energy, so counts and shares are approximate.", "A shell's centre is the mean energy of the middle 80% of its filled states, over all its element's atoms, and its marks are the means around their 10% and 90% points. Its count includes its share of the bonds, so a formally empty shell has one too.", "What a shell has below the lowest energy that is counted, as in the 2s bands of N, O and F, is left out, so its count can be short.", "Energies are from the valence-band top, and states are counted down to −12 eV. A shell may have gaps between its marks, so its centre is a mean and needn't be a level. Weight in a distant band can pull a mark far out, and the centre too.", "The shares of the highest filled and the lowest empty state are means over any states that are degenerate with them. Those within 0.3 eV can differ, since a flatter band nearby can outweigh that state.", "The remaining notes are on the crystal's structure and ground state.", "r²SCAN puts Cu's and Ag's filled d levels too high, so such a compound's gap is typically 0.8 to 1.5 eV too narrow, and can close."], "caution": "Some of these results are doubtful; see the notes after them.", "structure": {"cell": {"a": 9.93, "c": 13.399}, "sites": [["Ag", "36f", 0.0025, 0.4945, 0.1232], ["B", "12c", 0, 0, 0.1252], ["O", "36f", 0.0093, 0.143, 0.1247]], "relaxed_in": "r²SCAN", "starting_structure": "a measured one from the Crystallography Open Database"}, "values": {"filled_shells": {"Ag 4d": {"electrons_per_atom": 9.8, "centre_eV": -2.74, "lower_mark_eV": -4.4, "upper_mark_eV": -1.2}, "B 2p": {"electrons_per_atom": 1.1, "centre_eV": -5.43, "lower_mark_eV": -6.7, "upper_mark_eV": -2.0}, "O 2p": {"electrons_per_atom": 5.0, "centre_eV": -4.04, "lower_mark_eV": -7.0, "upper_mark_eV": -0.8}}, "shares_within_0.3_eV_of_the_valence_band_top_percent": {"Ag 4d": 45, "O 2p": 42, "the rest": 12}, "shares_within_0.3_eV_of_the_conduction_band_bottom_percent": {"Ag 4d": 26, "O 2p": 9, "the rest": 64}, "shares_of_the_highest_filled_state_percent": {"O 2p": 50, "Ag 4d": 36, "the rest": 13}, "shares_of_the_lowest_empty_state_percent": {"Ag 4d": 28, "O 2p": 6, "the rest": 66}}, "ground_state": {"method": "r²SCAN", "program": "our DFT code", "energy_above_hull_meV_per_atom": 0, "magnetic_order": "none"}, "notes_on_the_results": {"notes": ["The rest of the states lies in shells that aren't named, such as most elements' outer s, or in no orbital, as between the atoms. At the conduction-band bottom it is so large that the named shells are a poor description. Most metals' empty p shells aren't projected on, so their neighbours' counts and shares take in part of that weight."]}, "run_times": {"this_property": ["Our DFT code, r²SCAN single point with density of states (28 atoms, 4×4×4 k-mesh, 8×8×8 k-mesh for the density of states): 32 s on 16 vCPUs (AMD EPYC)."]}}